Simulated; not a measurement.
{"formula": "Ba5Y8Zn4O21", "space_group": "I4/m", "property": "electric field gradients and quadrupole couplings", "method": {"name": "r²SCAN", "program": "dft", "known_error": "In our tests on 74 crystals, 83 quadrupole couplings of various elements lay typically 10% from the measured ones, and within 25% four times in five, though small ones can be far off."}, "notes": ["The gradients are for atoms at rest. Vzz is the tensor's principal value of largest size. A coupling is the size of eQVzz/h, for the isotope's tabulated quadrupole moment Q (Stone, IAEA, INDC(NDS)-0833, 2021). A site's number counts its element's sites in the structure's order.", "The remaining notes are on the crystal's structure and ground state.", "The gap in r²SCAN is typically 20 to 30% too narrow, by our tests."], "caution": "Some of these results are doubtful; see the notes after them.", "values": {"sites": {"Ba1": {"Vzz_1e21_V_per_m2": -7.74, "asymmetry": 0.0, "isotope": "137Ba", "quadrupole_coupling_size_MHz": 44.2, "highest_NQR_line_MHz": 22.1}, "Ba2": {"Vzz_1e21_V_per_m2": 5.72, "asymmetry": 0.03, "isotope": "137Ba", "quadrupole_coupling_size_MHz": 32.7, "highest_NQR_line_MHz": 16.3}, "Y1": {"Vzz_1e21_V_per_m2": 2.37, "asymmetry": 0.28}, "Y2": {"Vzz_1e21_V_per_m2": 4.17, "asymmetry": 0.84}, "Zn": {"Vzz_1e21_V_per_m2": 3.78, "asymmetry": 0.29, "Vzz_axis": "at right angles to c", "isotope": "67Zn", "quadrupole_coupling_size_MHz": 11.1, "highest_NQR_line_MHz": 3.29}, "O1": {"Vzz_1e21_V_per_m2": -0.52, "asymmetry": 0.0, "isotope": "17O", "quadrupole_coupling_size_MHz": 0.324, "highest_NQR_line_MHz": 0.097}, "O2": {"Vzz_1e21_V_per_m2": 3.35, "asymmetry": 0.18, "isotope": "17O", "quadrupole_coupling_size_MHz": 2.07, "highest_NQR_line_MHz": 0.618}, "O3": {"Vzz_1e21_V_per_m2": 1.76, "asymmetry": 0.8, "isotope": "17O", "quadrupole_coupling_size_MHz": 1.09, "highest_NQR_line_MHz": 0.298}, "O4": {"Vzz_1e21_V_per_m2": 2.57, "asymmetry": 0.59, "isotope": "17O", "quadrupole_coupling_size_MHz": 1.59, "highest_NQR_line_MHz": 0.451}}}, "structure": {"cell": {"a": 13.761, "c": 5.707}, "sites": [["Ba", "2a", 0, 0, 0], ["Ba", "8h", 0.1391, 0.4652, 0], ["Y", "8h", 0.1674, 0.7523, 0], ["Y", "8h", 0.3573, 0.5883, 0], ["Zn", "8h", 0.0408, 0.2511, 0], ["O", "2b", 0, 0, 0.5], ["O", "8h", 0.0367, 0.6283, 0], ["O", "16i", 0.0475, 0.8219, 0.2489], ["O", "16i", 0.1474, 0.2584, 0.2468]], "relaxed_in": "r²SCAN", "starting_structure": "a calculated one from the Materials Project"}, "ground_state": {"method": "r²SCAN", "program": "dft", "energy_above_hull_meV_per_atom": 0, "magnetic_order": "none"}, "notes_on_the_results": {"notes": ["Where the asymmetry is near 1, Vzz's sign and axis say little."]}, "run_times": {"this_property": ["r²SCAN single point with electric field gradients (38 atoms, 81 k-points): 13 s on 16 vCPUs (AMD EPYC)."]}}